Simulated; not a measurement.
{"formula": "CoCr2O4", "space_group": "Fd-3m", "property": "the electronic and static permittivities, Born charges and optical vibrations at Γ", "method": {"name": "the dielectric response, starting from the crystal as relaxed in PBE+D3", "program": "our DFT code", "run_in": "PBE+D3", "as_run": ["Our DFT code calculated the response to a field and the vibrations at Γ by perturbation theory in PBE+D3, for the relaxed crystal, in its magnetic order and averaged over that order's domains."], "by_quantity": ["birefringence: PBE+D3, of the electrons alone, at long wavelengths; in size", "refractive index: PBE+D3, of the electrons alone, at long wavelengths"], "in_general": "Perturbation theory gives the electronic permittivity and, except in most magnets, the Born charges. Where it can't take the ground state's functional, another stands in. Harmonic vibrations give the ions' part. Against measurements, r²SCAN's electronic permittivity was typically 5% off (HSE06's 2%), at worst 31% high or 66% low, and the top frequency 3%. Across 120 crystals, r²SCAN's static permittivity was typically 4% off below 20, and 21% above. Our DFT code gives the electrons' response and force constants. A repeat uses VASP. Our own scripts take slopes where runs give only forces or Berry phases, impose symmetry and sum rules, find the modes, and apply Gonze and Lee's formulas.", "caveats": ["In our tests r²SCAN's ε∞ was 7% above measurement in GaAs, but 29% in Cu₂O, whose band edge has d states."]}, "notes": ["Our DFT code calculated the response to a field and the vibrations at Γ by perturbation theory in PBE+D3, for the relaxed crystal, in its magnetic order and averaged over that order's domains."], "caution": "Some of these results are doubtful; see the notes after them.", "values": {"electronic_permittivity": 11.29, "static_permittivity": 17.6, "refractive_index": 3.36, "birefringence": 0, "lowest_optical_vibration_at_Γ_in_cm⁻¹": 181, "highest_vibration_at_Γ_without_the_longitudinal_shift_in_cm⁻¹": 633, "highest_vibration_at_Γ_with_the_longitudinal_shift_in_cm⁻¹": 633}, "structure": {"origin_choice": 2, "cell": {"a": 8.291}, "sites": [["Co", "8a", 0.125, 0.125, 0.125], ["Cr", "16d", 0.5, 0.5, 0.5], ["O", "32e", 0.2606, 0.2606, 0.2606]], "relaxed_in": "PBE+D3", "starting_structure": "a measured one from the Crystallography Open Database"}, "notes_on_the_results": {"notes": ["Electronic permittivity ε∞, with the ions held: 11.29. Well below the gap and above the vibrations, the mean gives a refractive index of 3.360. In PBE+D3, whose gaps are usually too narrow, the least direct gap is only 0.57 eV, so the index and the figures that follow from it may be too large. In our tests r²SCAN's ε∞ was 7% above measurement in GaAs, but 29% in Cu₂O, whose band edge has d states.", "Born charges in e, as means over directions: Co +2.48, Cr +3.19 (principal values +2.67, +2.67 and +4.23), O −2.22.", "Static permittivity, with the ions free and the cell held: 17.6. Of the 6.35 that the ions add to the mean, 4.57 comes from the vibration at 453 cm⁻¹ (kinetic energy 65% O and 35% Cr), 0.81 from that at 181 cm⁻¹ (50% Co, 34% Cr and 16% O) and 0.58 from that at 578 cm⁻¹ (81% O and 18% Cr). The polar vibrations' mean frequency, weighted by what each adds and taken over inverse squares, is 350 cm⁻¹.", "Optical vibrations at Γ, without the longitudinal shift, in cm⁻¹: 181* (×3), 185 (×3), 187 (×3), 276 (×2), 345* (×3), 404, 410 (×3), 428 (×3), 432 (×2), 453* (×3), 459 (×2), 483 (×3), 567 (×3), 578* (×3), 616, 633. Those marked * are infrared-active. The lowest one's kinetic energy is 50% Co, 34% Cr and 16% O, and the highest one's 100% O. With the field that a long polar wave brings, the polar vibrations reach 608 cm⁻¹ at most, so the highest frequency is still the 633 of one that isn't polar."], "on_the_method": {"caveats": ["In PBE+D3, whose gaps are usually too narrow, the least direct gap is only 0.57 eV, so the index and the figures that follow from it may be too large.", "D3's coefficients change steeply with this crystal's size, which may have given it a false cell, energy, modulus or magnetic order."]}}, "run_times": {"this_calculation": ["Our DFT code, PBE+D3 DFPT Γ-point phonons, permittivity and Born charges with their ground state (14 atoms, 7×7×7 k-mesh, 8×8×8 k-mesh for the field's response in a reduced basis, spin-polarised): 7.1 min on 16 vCPUs (AMD EPYC)."]}}